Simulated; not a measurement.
{"material": "amorphous Al₆₂Si₃₈ oxide", "family": "amorphous high-κ oxides", "design": {"base": "Al", "second": "Si", "second_percent": 38, "third": null, "third_percent": 0, "fourth": null, "fourth_percent": 0, "nitrogen": 0}, "nominal_atomic_percent": {"Al": 23.05, "O": 62.83, "Si": 14.13}, "method": "One cell of this glass, which learned potentials quenched from the melt and DFT then relaxed. One cell's values scatter about the glass's. Springs kept the hot anions from pairing. So fast a quench leaves more disorder than a real glass has, and the composition may really crystallise or unmix. VASP then calculated the cells in r²SCAN+rVV10 at one k-point, without spin. A cell counts as relaxed if no force is over 0.15 eV/Å. A learned potential proposes how the ions follow a strain or a field, and directions in which it slides are pinned. That can leave one cell's modulus a fifth too high. The moduli are Voigt's averages, an upper bound. Neighbours are counted within 1.32 times the cation's usual distance to its three nearest anions, and their means are over the cations. The mean bond length averages each kind of bond's median. The formation energy is from the elements' crystals and molecules, whose runs had their own cutoff and k-meshes, with no correction. The electrons' responses are plain r²SCAN's. The spectrum is of independent electrons on a finer mesh, with the empty bands raised by HSE06's shift. Tauc's line is fitted where α is 30,000 to 200,000 per cm, and no gap is given where it ends well below the cells' lowest transitions. The index is at 633 nm, from ε∞ in a finite field, with that spectrum's dispersion.", "check_against_measurements": {"summary": "Against measurements on dense films and bulk glasses of oxides and oxynitrides, this method's mean error, and its root-mean-square error in a change, were: density 1% low and 5% (45 cases); Young's modulus 18% low and 21% (29 cases); index 1% high and 3% (34 cases); dielectric constant κ 3% low and 37% (76 cases); Tauc gap 13% low and 23% (31 cases, and 1 with no value). Over amorphous materials of all sorts, they were 1% high and 2% for 50 bond lengths, and 1% high and 13% for 53 coordination numbers. No formation energy or thermal conductivity was compared.", "properties": {"density": {"bar": "met", "least_change_taken_as_resolved": "12%"}, "Young's modulus": {"bar": "missed, with an error in a change of 21% (23% among films), against a bar of 11% and 64% for predicting no change", "least_change_taken_as_resolved": "26%"}, "refractive index": {"bar": "missed, with an error in a change of 4.1% among films, against a bar of 3.5% and 19% for predicting no change", "least_change_taken_as_resolved": "7%"}, "dielectric constant κ": {"bar": "missed, with an error in a change of 37% (45% among films), against a bar of 15% and 90% for predicting no change", "least_change_taken_as_resolved": "57%"}, "Tauc gap": {"bar": "missed, with an error in a change of 23%, against a bar of 9% and 39% for predicting no change", "least_change_taken_as_resolved": "26%"}, "mean bond length": {"bar": "missed, with an error in a change of 2.7% among films, against a bar of 2% and 22% for predicting no change", "least_change_taken_as_resolved": "4%"}, "mean coordination number": {"bar": "missed, with an error in a change of 13% (15% among films), against a bar of 10% and 69% for predicting no change", "least_change_taken_as_resolved": "17%"}}}, "atoms_in_the_cell": {"Al": 24, "O": 64, "Si": 14}, "density_g_per_cm3": 2.821, "youngs_modulus_gpa": 117.05, "mean_coordination": 4.316, "mean_bond_length_angstrom": 1.74, "formation_energy_ev_per_atom": -3.085, "static_dielectric_constant": 6.878, "refractive_index": 1.6, "tauc_gap_ev": 6.225, "bulk_modulus_gpa": 78.746, "shear_modulus_gpa": 46.735, "electronic_dielectric_constant": 2.526, "hse06_gap_between_levels_at_gamma_ev": 5.555, "failures": [], "structure_from_the_learned_potential": {"cubic_cell_side_angstrom": 10.709, "positions_angstrom": {"Al": [[7.222, 10.294, 0.348], [5.509, 8.218, 0.119], [1.872, 6.949, 4.4], [5.852, 5.562, 5.978], [2.994, 9.078, 7.942], [0.391, 3.49, 8.267], [9.927, 2.082, 6.158], [5.665, 9.536, 5.725], [0.905, 0.611, 9.63], [8.104, 4.344, 10.278], [8.467, 9.616, 5.708], [1.59, 4.034, 5.29], [9.892, 5.887, 2.914], [3.7, 10.107, 10.664], [1.72, 6.083, 7.512], [3.297, 6.81, 10.081], [3.159, 1.706, 3.663], [8.511, 7.227, 0.625], [1.019, 0.205, 1.681], [7.697, 3.795, 7.676], [8.457, 1.118, 8.322], [2.976, 3.091, 8.722], [5.637, 10.647, 8.824], [5.787, 5.815, 1.151]], "O": [[9.196, 7.479, 2.218], [1.422, 9.895, 8.159], [8.162, 0.574, 1.394], [0.421, 9.482, 2.399], [9.905, 2.487, 2.296], [10.425, 5.231, 1.446], [3.868, 10.191, 8.937], [0.005, 4.364, 9.75], [4.574, 4.458, 6.233], [0.034, 6.416, 7.732], [4.985, 4.802, 2.266], [10.082, 0.292, 8.661], [7.547, 5.667, 0.669], [0.254, 7.095, 3.704], [7.353, 8.506, 0.397], [2.126, 0.073, 0.291], [9.346, 2.711, 7.869], [4.071, 3.714, 9.917], [3.612, 8.372, 0.137], [1.916, 8.569, 5.0], [7.424, 0.147, 9.38], [2.031, 4.462, 8.088], [5.913, 8.663, 8.885], [9.875, 9.096, 6.706], [1.99, 5.911, 0.012], [5.794, 0.056, 7.079], [9.763, 6.962, 10.185], [5.545, 7.394, 2.018], [9.142, 9.201, 4.165], [3.265, 6.786, 3.399], [5.226, 1.453, 9.659], [1.467, 3.522, 1.084], [1.574, 1.59, 2.747], [8.781, 5.086, 3.896], [3.902, 9.264, 6.406], [6.831, 10.636, 4.922], [0.886, 4.043, 3.678], [10.582, 0.881, 0.471], [5.048, 6.443, 10.397], [4.454, 2.2, 2.683], [2.793, 7.306, 8.339], [6.141, 3.057, 0.873], [5.486, 2.04, 5.425], [8.779, 2.6, 4.978], [8.731, 2.756, 10.644], [0.323, 0.73, 6.213], [4.683, 8.789, 4.206], [6.682, 3.798, 9.275], [6.808, 3.39, 3.449], [3.158, 0.143, 4.326], [8.575, 5.1, 8.657], [7.018, 8.57, 6.356], [7.013, 2.178, 7.43], [6.006, 6.45, 7.44], [5.426, 10.057, 0.448], [1.446, 2.15, 8.988], [7.336, 4.492, 5.984], [8.406, 0.542, 6.575], [0.421, 3.408, 6.406], [2.979, 2.904, 4.986], [3.726, 2.253, 7.419], [1.872, 5.761, 5.711], [8.303, 7.581, 8.264], [5.741, 6.462, 4.52]], "Si": [[9.23, 1.705, 1.026], [4.29, 2.902, 6.095], [0.829, 4.859, 0.326], [6.79, 7.78, 7.814], [10.121, 8.499, 3.166], [9.461, 6.531, 8.667], [3.246, 9.4, 4.894], [0.054, 10.263, 7.286], [6.696, 1.116, 6.158], [7.946, 3.875, 4.499], [5.565, 3.307, 2.397], [0.727, 3.034, 2.431], [4.808, 7.225, 3.479], [5.481, 2.951, 10.071]]}}, "structure_relaxed_by_dft": {"cubic_cell_side_angstrom": 10.672, "positions_angstrom": {"Al": [[7.189, 10.229, 0.374], [5.504, 8.154, 0.147], [1.868, 6.884, 4.389], [5.802, 5.533, 5.96], [2.995, 9.066, 7.913], [0.345, 3.479, 8.264], [9.853, 2.048, 6.165], [5.648, 9.527, 5.693], [0.906, 0.594, 9.634], [8.389, 4.319, 10.154], [8.424, 9.62, 5.706], [1.547, 3.992, 5.262], [9.839, 5.875, 2.93], [3.682, 10.032, 10.655], [1.736, 6.071, 7.478], [3.337, 6.743, 10.013], [3.11, 1.686, 3.631], [8.529, 7.195, 0.608], [1.034, 0.178, 1.716], [7.656, 3.838, 7.631], [8.415, 1.174, 8.393], [2.949, 3.095, 8.727], [5.616, 10.614, 8.813], [5.873, 5.723, 1.098]], "O": [[9.172, 7.471, 2.219], [1.411, 9.856, 8.168], [8.114, 0.53, 1.45], [0.475, 9.411, 2.441], [9.812, 2.546, 2.221], [10.416, 5.272, 1.462], [3.845, 10.177, 8.932], [10.486, 4.331, 9.796], [4.523, 4.429, 6.236], [0.075, 6.497, 7.665], [4.985, 4.801, 2.249], [10.046, 0.323, 8.661], [7.645, 5.595, 0.622], [0.231, 7.054, 3.752], [7.343, 8.448, 0.382], [2.132, 0.067, 0.326], [9.3, 2.736, 7.857], [4.125, 3.754, 9.82], [3.607, 8.296, 0.14], [1.92, 8.479, 5.054], [7.398, 0.116, 9.374], [1.943, 4.465, 8.149], [5.853, 8.641, 8.85], [9.815, 9.077, 6.712], [1.969, 5.876, 10.593], [5.796, 0.056, 7.072], [9.78, 6.973, 10.113], [5.573, 7.334, 1.984], [9.117, 9.195, 4.176], [3.239, 6.781, 3.345], [5.262, 1.487, 9.602], [1.449, 3.523, 1.053], [1.514, 1.608, 2.739], [8.691, 5.069, 3.847], [3.886, 9.313, 6.366], [6.84, 10.626, 4.922], [0.841, 4.052, 3.654], [10.54, 0.809, 0.518], [5.089, 6.394, 10.344], [4.4, 2.185, 2.649], [2.84, 7.281, 8.275], [6.133, 3.07, 0.87], [5.427, 2.011, 5.419], [8.745, 2.587, 4.955], [8.677, 2.578, 10.484], [0.333, 0.728, 6.21], [4.678, 8.738, 4.191], [6.781, 3.834, 9.265], [6.752, 3.327, 3.447], [3.08, 0.073, 4.169], [8.592, 5.163, 8.49], [6.981, 8.535, 6.317], [6.967, 2.219, 7.413], [5.996, 6.413, 7.422], [5.402, 10.006, 0.467], [1.412, 2.17, 9.033], [7.277, 4.471, 5.939], [8.391, 0.589, 6.6], [0.4, 3.385, 6.401], [2.935, 2.865, 4.961], [3.627, 2.233, 7.399], [1.896, 5.694, 5.697], [8.256, 7.646, 8.269], [5.703, 6.409, 4.496]], "Si": [[9.175, 1.641, 1.012], [4.231, 2.872, 6.086], [0.806, 4.868, 0.322], [6.744, 7.769, 7.787], [10.093, 8.467, 3.194], [9.445, 6.604, 8.575], [3.224, 9.342, 4.853], [0.044, 10.235, 7.292], [6.679, 1.139, 6.163], [7.889, 3.846, 4.471], [5.525, 3.285, 2.378], [0.684, 3.046, 2.398], [4.802, 7.173, 3.428], [5.543, 2.988, 10.004]]}}, "run_times": ["melt and quench on the learned potential PET-MAD-S 1.6, 3 runs (97 atoms): 4,345 to 4,483 s each on 4 vCPUs (Intel Xeon).", "r²SCAN+rVV10 relaxation in VASP, 6 runs (97 to 102 atoms): 264 to 359 s each on 16 vCPUs (AMD EPYC, Intel Xeon).", "r²SCAN response to a field in VASP, 4 runs (97 to 102 atoms): 724 to 1,826 s each on 16 vCPUs (AMD EPYC, Intel Xeon).", "r²SCAN response to a field in VASP (again, by damped steps, as the Born charges had missed their sum rule) (97 atoms): 860 s on 16 vCPUs (AMD EPYC).", "r²SCAN+rVV10 force constants in VASP, 4 runs (97 to 102 atoms): 426 to 778 s each on 16 vCPUs (AMD EPYC).", "r²SCAN+rVV10 elastic constants in VASP, 6 runs (97 to 102 atoms): 532 to 1,011 s each on 16 vCPUs (AMD EPYC, Intel Xeon).", "HSE06 levels in VASP, 4 runs (97 to 102 atoms): 115 to 125 s each on 16 vCPUs (AMD EPYC, Intel Xeon).", "r²SCAN optical spectrum in VASP, 4 runs (97 to 102 atoms): 314 to 638 s each on 16 vCPUs (AMD EPYC, Intel Xeon).", "melt and quench on the learned potential PET-MAD-S 1.6 (with VASP's single points, to correct its pressure), 3 runs (102 atoms): 2,758 to 7,194 s each on 4 vCPUs (AMD EPYC, Intel Xeon)."]}